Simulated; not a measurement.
{"subject": "diamond with Bi on 0.781% of the C sites (1.4×10²¹ cm⁻³)", "series": ["Dopants on 0.781% of the C sites of diamond (1.4×10²¹ cm⁻³)", "Bi in diamond"], "host": {"name": "diamond", "space_group": "Fd-3m", "conventional_vectors_ang": {"a": [3.56, 0.0, 0.0], "b": [0.0, 3.56, 0.0], "c": [0.0, 0.0, 3.56]}, "about": "Its lattice was relaxed beforehand in our DFT code, with r²SCAN.", "conduction_edge_at": "0.73 of the way from Γ to X", "valence_edge_at": "Γ"}, "cell": {"about": "One neutral dopant in a periodic cell with the undoped lattice, so the dopants form an ordered array, all of them substitutional, with no pairs, clusters or compensating defects. It doesn't show whether so much can be dissolved, or how much of it would be active in a real sample. In particular, one neutral dopant can't form a negative DX centre by taking another's electron.", "formula": "C127Bi", "nearest_dopants_apart_ang": 10.1, "vectors_ang": [[0.0, 7.119, 7.119], [7.119, 0.0, 7.119], [7.119, 7.119, 0.0]]}, "structure": {"method": "r²SCAN in VASP 6.6.1 (our patched build), on a k-mesh of 3×3×3, through Γ, with our own optimiser. PBEsol first relaxed 6 starts with no symmetry in a cell of 64 atoms: the dopant on its site, with its neighbours moved out or in, with a bond broken in either of two ways, and shaken. r²SCAN then relaxed the lowest few there, each with the symmetry that it nearly had, and the best once more with no symmetry and a bond stretched. The lowest, and up to three others that might be lower at this concentration, were then relaxed in this cell. A form with less symmetry is taken only if it's lower by about 0.03 eV. In r²SCAN, a dopant whose valence differs from the replaced atom's began with a moment, and unless one is given lost it, or was lower without it. A hybrid's own relaxation, which wasn't run, might trap a carrier that this leaves free. On a k-mesh of 6×6×6, through Γ, the best form's forces were large, so it was relaxed again there.", "site": "C site, beside 4 C", "point_group": "-43m", "keeps_the_site's_symmetry": true, "dopant's_move_ang": 0.0, "bonds_ang": ["C 1.933", "C 1.933", "C 1.933", "C 1.933"], "the_replaced_atom's_bonds_ang": ["C 1.541", "C 1.541", "C 1.541", "C 1.541"], "atoms_near_the_dopant_ang": ["Bi 0.000 0.000 0.000", "C -1.116 1.116 1.116", "C 1.116 -1.116 1.116", "C 1.116 1.116 -1.116", "C -1.116 -1.116 -1.116", "C 1.842 1.843 -0.028", "C -1.843 -1.843 -0.028", "C 1.842 -0.028 1.843", "C 0.028 -1.843 1.843", "C -1.843 -0.028 -1.843", "C 0.028 1.843 -1.843", "C -0.028 1.843 1.843", "C -1.843 0.028 1.843", "C -1.843 1.843 0.028", "C -0.028 -1.843 -1.843", "C 1.842 0.028 -1.843", "C 1.842 -1.843 0.028", "C -0.888 -0.888 2.686", "C 0.888 0.888 2.686", "C -0.888 2.686 -0.888", "C -2.686 0.888 -0.888", "C 0.888 2.686 0.888", "C -2.686 -0.888 0.888", "C 2.686 -0.888 -0.888", "C 0.888 -2.686 -0.888", "C 0.888 -0.888 -2.686", "C 2.686 0.888 0.888", "C -0.888 -2.686 0.888", "C -0.888 0.888 -2.686", "C 0.000 0.000 3.571", "C 0.000 3.571 0.000", "C -3.571 0.000 0.000", "C 3.571 0.000 0.000", "C 0.000 -3.571 0.000", "C 0.000 0.000 -3.571", "C -2.706 2.706 0.889", "C -2.706 0.889 2.706", "C -0.889 2.706 2.706", "C 2.706 -2.706 0.889", "C 2.706 0.889 -2.706", "C -0.889 -2.706 -2.706", "C 0.889 -2.706 2.706", "C 2.706 -0.889 2.706", "C 0.889 2.706 -2.706", "C -2.706 -0.889 -2.706", "C 2.706 2.706 -0.889", "C -2.706 -2.706 -0.889"]}, "lattice_strain": {"method": "r²SCAN in VASP 6.6.1 (our patched build): the doped cell's stress, less the undoped cell's and corrected for the plane waves' cutoff and the forces left on its atoms, over the host's stiffness. This is the strain that would free the cell, to first order, averaged over the dopant's orientations. It includes the free carriers' own effect. The bands below are at the undoped lattice, and the gap's further change is the undoped host's under this strain, in r²SCAN.", "known_error": "Against measured lattices, for 17 dopants in Si, Ge, diamond, GaAs, GaSb and two oxides, the median error in the strain over the dopants' density was 0.25 Å³, or 9%, with every sign right, which passed our check. In those oxides, Nb's in SrTiO₃ was 1% too large, and Sn's in In₂O₃ 37% too small. It has no layered host.", "mean_linear_strain_percent": 0.977, "linear_strain_over_the_dopants'_density_ang3": 7.05, "gap's_further_change_eV": -0.067}, "bands": {"method": "Each method is a self-consistent run in VASP 6.6.1 (our patched build) on the structure above, with a Gaussian smearing of 0.08 eV and no spin–orbit coupling. Our own script unfolds its orbitals by projecting them on the host's Bloch states. A doped cell's band edge is where most of the weight of the host's edge state has gone, so the dopant's own states may lie in the gap beyond it. Where the dopant splits degenerate states, an edge or valley is the mean of those that fold onto one k-point of the cell. Changes are from the same cell with no dopant, and an edge's own shift is against the mean potential at the cores of the host's atoms beyond the dopant's neighbours. A share on an atom is that of the weight within all the atoms' spheres. Carriers count as free where over half of their orbital (or 35%, if that gives a whole number of them) lies on the host's few states nearest the edge, or nearly all on its nearest dozen, and the edge itself holds some. Two filled orbitals that share one such state evenly count as one. The plane waves reach 430 eV, with the PAW files Bi_d_GW and C_GW. The array folds host states near the conduction edge onto each other, and the dopant's self-consistent potential mixes them. The scattering potential is the root-mean-square matrix element between those that first become nearly level, about 0.00 eV from the edge and 0.88 Å⁻¹ apart, times the cell's volume. Where a second band is nearly level at the same wavevector, the mean includes the element with it too, which may be zero by symmetry. In the Born approximation the rate of scattering between them goes as its square. It isn't a mobility, and says nothing of scattering between other states. It's left out where the dopant mixes them strongly with further levels. Levels are from the doped cell's valence edge, and their ranges are over the k-points that were run. The dopant's own are the states with over a quarter of their weight on it, within the energies that were looked at.", "known_error": "Which of a dopant's carriers are bound, and its own levels, weren't checked against measurements, and one dopant in a cell can't be a mixture of charge states. Mo on 6.25% of In₂O₃'s In sites has no free electrons here in HSE06, though measured Mo-doped films have 2 to 5×10²⁰ cm⁻³. In our tests on F in ZnO and Al in Si, a cutoff of 620 eV with finer grids moved the meta-GGAs' change of gap, Fermi level and mass by at most 1%. For Al in 54 atoms of Si, a finer k-mesh moved HSE06's by 3%, 1% and under 1%. The array's shape matters. For 147 dopants in two shapes of cell, scaled to one concentration, r²SCAN's change of gap differed by a median of 0.012 eV (28% of it), and for one in ten by over 0.04 eV, or more than its own size.", "HSE06, a screened hybrid": {"k_mesh": "2×2×2, through Γ", "spin": "It was started with a moment, and lost it.", "outcome": "The dopant mixes so strongly with the host's conduction band that its electrons are neither clearly free nor clearly bound, so they are given no number, Fermi level or mass.", "undoped_gap_eV": 5.295, "gap_change_eV": -0.341, "conduction_edge": {"shift_eV": -0.153, "weight_kept_percent": 90, "on_the_dopant_percent": 9.7, "split_between": [{"shift_eV": -0.207, "weight_percent": 40}, {"shift_eV": -0.116, "weight_percent": 49}]}, "valence_edge": {"shift_eV": 0.188, "weight_kept_percent": 78, "on_the_dopant_percent": 7.9, "split_between": [{"shift_eV": -0.79, "weight_percent": 18}, {"shift_eV": 0.19, "weight_percent": 78}]}, "conduction_band_at_the_level_that_one_electron_for_each_dopant_would_reach": {"slope_over_the_undoped_band's": 1.03, "at_each_pair_of_k_points": [1.06, 1.01], "with_only_the_seven_nearest_put_down_to_the_array": 0.95, "with_the_array's_own_slowing": 0.86, "weight_kept_percent": 76, "on_the_dopant_percent": 5.4, "mostly_in_its_shell": "p", "on_the_replaced_atom_when_undoped_percent": 0.8}, "scattering_potential_for_electrons_eV_ang3": 34.0, "notes": ["It may also have a state with a moment, as another method does. Their energies weren't compared."]}, "r²SCAN, a meta-GGA": {"k_mesh": "6×6×6, through Γ", "spin": "It was started with a moment, and lost it.", "outcome": "The dopant mixes so strongly with the host's conduction band that its electrons are neither clearly free nor clearly bound, so they are given no number, Fermi level or mass.", "undoped_gap_eV": 4.33, "gap_change_eV": -0.304, "conduction_edge": {"shift_eV": -0.101, "weight_kept_percent": 93, "on_the_dopant_percent": 6.9, "split_between": [{"shift_eV": -0.126, "weight_percent": 47}, {"shift_eV": -0.076, "weight_percent": 46}]}, "valence_edge": {"shift_eV": 0.203, "weight_kept_percent": 77, "on_the_dopant_percent": 8.1, "split_between": [{"shift_eV": -0.77, "weight_percent": 19}, {"shift_eV": 0.203, "weight_percent": 77}]}, "scattering_potential_for_electrons_eV_ang3": 18.0, "notes": ["It may also have a state with a moment, as another method does. Their energies weren't compared."]}, "TASK, a meta-GGA made for band gaps": {"k_mesh": "6×6×6, through Γ", "spin": "It was started with a moment, and lost it.", "outcome": "The dopant mixes so strongly with the host's conduction band that its electrons are neither clearly free nor clearly bound, so they are given no number, Fermi level or mass.", "undoped_gap_eV": 4.302, "gap_change_eV": -0.289, "conduction_edge": {"shift_eV": -0.102, "weight_kept_percent": 92, "on_the_dopant_percent": 6.7}, "valence_edge": {"shift_eV": 0.187, "weight_kept_percent": 81, "on_the_dopant_percent": 6.8, "split_between": [{"shift_eV": -0.924, "weight_percent": 15}, {"shift_eV": 0.188, "weight_percent": 81}]}, "scattering_potential_for_electrons_eV_ang3": 13.0, "notes": ["It may also have a state with a moment, as another method does. Their energies weren't compared."]}, "LAK, a meta-GGA made for gaps and bonding": {"k_mesh": "6×6×6, through Γ", "spin": "It was started with a moment, and the array's moments are all parallel. An edge's level is the two spins' mean.", "outcome": "The dopant mixes so strongly with the host's conduction band that its electrons are neither clearly free nor clearly bound, so they are given no number, Fermi level or mass.", "undoped_gap_eV": 4.749, "gap_change_eV": -0.362, "conduction_edge": {"shift_eV": -0.109, "weight_kept_percent": 89, "on_the_dopant_percent": 8.0, "minority_spin_over_majority_eV": 0.019}, "valence_edge": {"shift_eV": 0.253, "weight_kept_percent": 72, "on_the_dopant_percent": 9.4, "split_in_the_minority_spin_between": [{"shift_eV": -0.708, "weight_percent": 24}, {"shift_eV": 0.266, "weight_percent": 72}], "minority_spin_over_majority_eV": 0.027}, "scattering_potential_for_electrons_eV_ang3": 13.0, "dopant's_own_levels": [{"shell": "s", "lies": "in the conduction band", "spin": "majority", "mean_eV": 4.48, "range_eV": [4.11, 4.64], "filled_percent": 52, "on_the_dopant_percent": 33}], "energies_looked_at_eV": [-1.4, 7.9]}}, "run_times": ["PBEsol relaxation of a doped cell in VASP, 6 runs (64 atoms): 88 to 300 s each on 8 vCPUs (AMD EPYC, Intel Xeon).", "r²SCAN relaxation of a doped cell in VASP (64 atoms): 519 s on 8 vCPUs (AMD EPYC).", "r²SCAN relaxation of a doped cell in VASP, 3 runs (64 to 128 atoms): 316 to 1,701 s each on 32 vCPUs (AMD EPYC, Intel Xeon).", "r²SCAN relaxation of a doped cell in VASP (128 atoms): 812 s on 16 vCPUs (Intel Xeon).", "r²SCAN bands of the doped cell in VASP, 2 runs (128 atoms): 645 to 1,823 s each on 32 vCPUs (AMD EPYC).", "r²SCAN stress of the doped cell in VASP, 2 runs (128 atoms): 1,796 to 1,971 s each on 32 vCPUs (AMD EPYC).", "r²SCAN stress of the undoped cell in VASP (128 atoms): 1,058 s on 32 vCPUs (Intel Xeon).", "r²SCAN bands of the undoped cell in VASP (128 atoms): 985 s on 32 vCPUs (AMD EPYC).", "TASK bands of the doped cell in VASP (128 atoms): 2,284 s on 32 vCPUs (AMD EPYC).", "TASK bands of the undoped cell in VASP (128 atoms): 427 s on 32 vCPUs (AMD EPYC).", "LAK bands of the doped cell in VASP (128 atoms): 1,778 s on 32 vCPUs (AMD EPYC).", "LAK bands of the undoped cell in VASP (128 atoms): 731 s on 32 vCPUs (AMD EPYC).", "HSE06 bands of the doped cell in VASP (128 atoms): 11,066 s on 32 vCPUs (AMD EPYC).", "HSE06 bands of the undoped cell in VASP (128 atoms): 3,435 s on 32 vCPUs (AMD EPYC).", "HSE06 bands of the undoped cell with carriers in a uniform background in VASP (128 atoms): 3,910 s on 32 vCPUs (AMD EPYC)."]}